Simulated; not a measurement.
{"formula": "SbP3O9", "space_group": "Cc", "property": "Seebeck coefficient against doping and temperature", "of": {"carriers": "holes"}, "method": {"name": "Boltzmann equation at a constant relaxation time, on r²SCAN's bands with spin–orbit coupling", "program": "The DFT code and BoltzTraP2 26.3.1", "known_error": "In our only tests with gaps over 1 eV in r²SCAN, on three oxides and TiCoSb, whose gaps reach 2.2 eV, it fell short of all 14 measured coefficients, typically by a third. Our checks add no k-points between the lines that a note describes, so a value can occasionally be off by several times what they show, above all where many bands cross near an edge, as in a supercell."}, "notes": ["Each mass is that of one parabolic band with as many holes and the same conductivity or Seebeck coefficient.", "The values without an axis are for grains of all orientations side by side. In so low a symmetry the axes are the conductivity's principal ones, which are found anew at each doping and temperature.", "While one sign of carrier conducts, the coefficient depends on how the relaxation time changes with energy, and not on its length. The second set of values has scattering in proportion to the density of states, which in doped crystals missed measurements by more, nearly always falling short, and sometimes had the wrong sign.", "The highest power factor is sought among the dopings of 10¹⁷ to 10²¹ per cm³ that give the coefficient the carriers' own sign, and leave the Fermi level within 0.5 eV of the gap.", "Doping only moves the Fermi level in the static crystal's bands, which is crude at 10²¹ per cm³. Phonon drag and polarons are left out, and whether the crystal can be so doped or so heated isn't calculated.", "The remaining notes are on the crystal's structure and ground state.", "The gap in r²SCAN is typically 20 to 30% too narrow, by our tests."], "caution": "Some of these results are doubtful; see the notes after them.", "values": {"net_doping_per_cm3": [1e+18, 1e+19, 1e+20, 1e+21], "seebeck_coefficient_microvolt_per_K": {"300 K": [746, 548, 349, 151], "600 K": [784, 585, 386, 184], "900 K": [794, 595, 396, 192]}, "seebeck_coefficient_with_scattering_by_density_of_states_microvolt_per_K": {"300 K": [726, 528, 330, 137], "600 K": [779, 581, 382, 183], "900 K": [795, 597, 398, 195]}, "seebeck_coefficient_by_axis_microvolt_per_K": {"best conducting": {"300 K": [738, 540, 341, 139], "600 K": [771, 572, 373, 169], "900 K": [782, 584, 385, 180]}, "second": {"300 K": [761, 563, 365, 172], "600 K": [804, 606, 407, 205], "900 K": [809, 610, 411, 207]}, "third": {"300 K": [745, 547, 348, 149], "600 K": [780, 582, 383, 180], "900 K": [791, 593, 394, 189]}}, "conductivity_over_relaxation_time_1e18_per_ohm_m_s": {"300 K": [0.0027, 0.027, 0.27, 2.4], "600 K": [0.0017, 0.017, 0.17, 1.5], "900 K": [0.0013, 0.012, 0.12, 1.1]}, "conductivity_over_relaxation_time_by_axis_1e18_per_ohm_m_s": {"best conducting": {"300 K": [0.0041, 0.041, 0.4, 3.5], "600 K": [0.0024, 0.024, 0.23, 2.1], "900 K": [0.0016, 0.016, 0.16, 1.4]}, "second": {"300 K": [0.0023, 0.023, 0.22, 2.1], "600 K": [0.0017, 0.017, 0.17, 1.6], "900 K": [0.0013, 0.013, 0.13, 1.2]}, "third": {"300 K": [0.0018, 0.018, 0.18, 1.5], "600 K": [0.0011, 0.011, 0.11, 1.0], "900 K": [0.0008, 0.008, 0.08, 0.72]}}, "fermi_level_below_the_valence_band_top_eV": {"300 K": [-0.18, -0.12, -0.06, 0.01], "600 K": [-0.4, -0.28, -0.16, -0.03], "900 K": [-0.63, -0.45, -0.27, -0.08]}, "conductivity_mass_in_electron_masses": {"300 K": [10, 10, 10, 12], "600 K": [16, 16, 16, 18], "900 K": [23, 23, 23, 25]}, "seebeck_mass_in_electron_masses": {"300 K": [7.1, 7.1, 7.0, 6.2], "600 K": [4.7, 4.7, 4.7, 4.2], "900 K": [3.4, 3.4, 3.4, 3.0]}, "highest_power_factor_over_relaxation_time_1e10_W_per_m_K2_s": {"300 K": 5.7, "600 K": 5.3, "900 K": 4.2}, "doping_at_that_power_factor_per_cm3": {"300 K": 6e+20, "600 K": 9e+20, "900 K": 9e+20}, "seebeck_coefficient_at_that_power_factor_microvolt_per_K": {"300 K": 190, "600 K": 198, "900 K": 202}, "gap_of_these_bands_eV": 5.09}, "structure": {"cell": {"a": 13.938, "b": 6.595, "c": 10.267, "beta": 124.76}, "sites": [["Sb", "4a", 0, 0.2667, 0], ["P", "4a", 0.17, 0.1424, 0.8796], ["P", "4a", 0.2449, 0.4263, 0.736], ["P", "4a", 0.3437, 0.0611, 0.6758], ["O", "4a", 0.0614, 0.2432, 0.8481], ["O", "4a", 0.1601, 0.0357, 0.2872], ["O", "4a", 0.1215, 0.5066, 0.1158], ["O", "4a", 0.2504, 0.3171, 0.8776], ["O", "4a", 0.2647, 0.2514, 0.6465], ["O", "4a", 0.248, 0.1035, 0.0682], ["O", "4a", 0.3408, 0.5755, 0.8029], ["O", "4a", 0.402, 0.0038, 0.3461], ["O", "4a", 0.42, 0.1045, 0.6219]], "relaxed_in": "r²SCAN", "starting_structure": "a calculated one from the Alexandria database"}, "ground_state": {"method": "r²SCAN", "program": "dft", "energy_above_hull_meV_per_atom": 0, "magnetic_order": "none"}, "notes_on_the_results": {"notes": ["The holes are so heavy that they may hop rather than move in bands, which the calculation assumes.", "The bands have a gap of 5.09 eV, against a gap of 5.17 eV without spin–orbit coupling.", "Within 0.3 eV of their top, the valence bands have maxima at a point near k = (0, 0.39, 0) (2 valleys) and at the zone-boundary point k = (0, 0, 0.5) (one valley, 0.07 eV lower). Here k is in the reciprocal axes of the conventional cell. Valleys with a barrier of under 15 meV between them count as one. Where two bands cross, the interpolation can make the crossing look like a valley.", "The sums count the calculated bands' states within 1.2 eV of the band edges, with BoltzTraP2's limit on the Fermi function's argument (fd._FD_XMAX) set to 60. For the second set, our script finds the mean squared velocity at each energy in bins of 0.005 meV, on up to eight randomly shifted k-meshes.", "BoltzTraP2 interpolated the bands from 410 k-points that symmetry leaves distinct, and misses further points near the edges by about 1 meV. The crystal's lattice planes lie up to 8.4 Å apart, so each k-point near a band edge was put on a line of 16 across the zone, at right angles to those planes. As a check, the sums were repeated with lines of half as many, and with a Fourier series that is smoother from one line to the next, each time with other random shifts. That changes the given tables of Seebeck coefficients and conductivities by 3% or less, with a coefficient's size taken as at least 86 μV/K and at most 500.", "The remaining notes are on the crystal's structure and ground state.", "The crystal's relaxation moved far from the starting structure."]}, "run_times": {"this_property": ["r²SCAN+SOC single point with band energies, 2 runs (26 atoms, 30 k-points): 49 s (bands at 35 k-points) and 3.0 min (bands at 125 k-points) on 16 vCPUs (AMD EPYC).", "r²SCAN+SOC single point with band energies, 2 runs (26 atoms, 30 k-points, bands at 148 k-points): 8.0 to 8.4 min each on 16 vCPUs (Intel Xeon).", "BoltzTraP2, band interpolation and Boltzmann transport, 3 runs (26 atoms, 24 bands): from 33 s to 39 s (both of those: 410 irreducible k-points) on 4 vCPUs (AMD EPYC), summing to 1.8 min.", "BoltzTraP2, band interpolation and search for valleys (26 atoms, 24 bands, 120 irreducible k-points): 3 s on 4 vCPUs (AMD EPYC).", "Together these used 5.5 vCPU-hours."]}}